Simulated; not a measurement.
{"formula": "Sc2SeS2", "space_group": "Immm", "property": "point defect", "of": {"defect": "F on Se's site"}, "method": {"name": "HSE06 supercell at one k-point, with the atoms held where r²SCAN left them after a search in PBEsol, and corrected for its size", "program": "VASP 6.6.1, with our DFT code for the band gap and the permittivities, and pydefect 0.10.1 for the correction", "known_error": "Twenty donors' levels were 0.13 eV from measured ones on average, but the eight deeper than 0.1 eV were 0.3 off and the worst 1.2."}, "notes": ["Charges from +1 to −1 were calculated, in a supercell of 50 atoms whose images lie 10.9 Å apart. There, at one mean-value k-point, away from Γ, VASP relaxed eleven defect structures with PBEsol, and then, with r²SCAN, the best at each charge that the defect held. A relaxation stops, often at its first step in the second functional, once it is predicted to gain under 4 meV more in the first or 8 meV in the second, and that gain is counted. One that runs out of steps may have up to 50 meV left. The size correction (after Kumagai and Oba) uses a static permittivity of 15 to 22 by axis.", "Only the nearest neighbours are listed, so longer bonds may be left out.", "A shallow level's depth isn't the hybrid's own, since the model takes its mass and permittivity from the study in r²SCAN.", "The remaining notes are on the crystal's structure and ground state.", "The gap in r²SCAN is typically 20 to 30% too narrow, by our tests."], "caution": "Some of these results are doubtful; see the notes after them.", "structure": {"cell": {"a": 3.765, "b": 5.112, "c": 11.86}, "sites": [["Sc", "4i", 0, 0, 0.1631], ["Se", "2b", 0, 0.5, 0.5], ["S", "4j", 0.5, 0, 0.3098]], "relaxed_in": "r²SCAN", "starting_structure": "a calculated one, made by putting other elements into a structure from the Materials Project or the Crystallography Open Database and relaxing it with the learned potential PET-OMat"}, "values": {"host_band_gap_eV": 2.13, "stable_charges": [1, 0], "transition_levels": [{"charges": "+1/0", "above_valence_band_eV": 2.11, "below_conduction_band_eV": 0.02, "kind": "shallow donor"}]}, "ground_state": {"method": "r²SCAN", "program": "our DFT code", "energy_above_hull_meV_per_atom": 13, "magnetic_order": "none"}, "notes_on_the_results": {"notes": ["VASP then ran HSE06 on two of the defect's structures and on the perfect cell, with the atoms held. Those are the states that were stable in r²SCAN or might become so, and the hybrid hasn't tested any other charge. The valence-band top is the perfect cell's highest level, moved by r²SCAN's step from its k-point to the true top, and the gap of 2.1 eV is HSE06's by our DFT code.", "As the Fermi level rises through the gap, the defect's charge goes from +1 to 0. (+1/0) is shallow: no deeper state of its electron was found, and a hydrogen-like model with a calculated band mass of 0.5 free-electron masses binds it by roughly 0.021 eV. No negative state was found to be stable in the gap.", "Counting from the valence-band top, the study from r²SCAN's energies, in the same gap, has (+1/0) shallow, about 0.021 eV from the conduction-band bottom by a hydrogen-like model.", "At a charge of +1, it has 2 Sc at 2.10 Å, where Se had 4 Sc at 2.70 Å (of which 2 Sc are now 3.56 Å away), and lies 0.8 Å off the site.", "In HSE06 some of the charge is in a band at a charge of 0, so that state is left out.", "At a charge of −1 the extra electrons spread widely from each of the search's usual starting structures that settled in PBEsol, whose conduction band lies too low. So four distorted starting structures were relaxed again at a k-point where that band lies 0.20 eV higher. None gave a settled structure with those electrons localised in the gap. A DX centre isn't ruled out.", "These further numbers aren't settled. A state at a charge of 0 isn't counted, since some of the charge is in a band. If it is counted, then by HSE06's own states, at +1 and 0, (+1/0) lies 0.18 eV inside the conduction band. The energy of so spread an electron depends on the cell. At its one k-point, the perfect crystal's lowest empty level lies 0.46 eV above the conduction-band bottom, and the electron gains up to 0.11 eV by exchange with itself."]}, "run_times": {"this_property": ["Our DFT code, r²SCAN single point (5 atoms, 72 k-points): 5 s on 4 vCPUs (AMD EPYC).", "Our DFT code, HSE06 single point with band energies (5 atoms, 72 k-points, bands at 3 k-points): 80 s on 16 vCPUs (AMD EPYC).", "Our DFT code, r²SCAN single point with band energies (5 atoms, 243 k-points, bands at 4 k-points): 9 s on 4 vCPUs (AMD EPYC).", "Our DFT code, r²SCAN DFPT Γ-point phonons, permittivity and Born charges with their ground state (5 atoms, 144 k-points, further k-points of its own for the field's response): 17 s on 16 vCPUs (AMD EPYC).", "pydefect, finite-size charge corrections, 10 runs: 2 to 3 s each on 4 vCPUs, summing to 23 s.", "Its runs, timed or not, include those on the perfect crystal, and the semilocal search for the defect's structures."]}}